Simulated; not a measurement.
{"subject": "Diffusion of one Rh adatom on monolayer 1T-ZrS₂", "series": ["Adatoms on monolayer 1T-ZrS₂, in which the adatom changes", "Rh adatoms on free-standing monolayers, in which the monolayer changes"], "substrate": "The cell has Zr₁₆S₃₂ and one adatom, in 14.71 × 14.71 Å at 60°, and is 18.4 Å high. The sheet is free-standing, with no atom held, and its unstrained r²SCAN+rVV10 lattice constant is 3.678 Å. The clean slab was relaxed in each semilocal method, also from one random shake, which found nothing lower by over 0.02 eV.", "method": {"r²SCAN+rVV10": "Plane-wave PAW in the DFT code, with a cutoff of 450 eV (the middle of a smooth one), 2 × 2 k-points centred on Γ, Gaussian smearing of 0.01 eV extrapolated to zero, and a dipole correction. Spin is collinear, with a free moment. Each site and saddle is converged to 0.03 eV/Å on DFT's own forces, and each saddle's DFT curvature along its path is negative or nearly zero, unless a doubt says otherwise. Forces had an SCF tolerance of 1e-6 eV an atom, which is looser than the default. Each energy had the default, and the program's search for lower electronic states.", "rev-vdW-DF2": "Converged in the same way at its own lattice constant (-0.4%), with a cutoff of 420 eV. r²SCAN+rVV10's points didn't give its barriers, so it had a search of its own, from those paths.", "PBEsol": "Converged in the same way at its own lattice constant (-1.2%), with a cutoff of 420 eV. Its points began at r²SCAN+rVV10's, and it had no search of its own for other sites or paths.", "HSE06+D3(BJ)": "Single points on r²SCAN+rVV10's structures, at 420 eV, with the search for lower electronic states. D3 has its published weights, under which its coefficients can jump along a path, so the barriers are HSE06's without it. Only each route's highest saddle was repeated.", "search": "The learned potential PET-MAD-S v1.6.0 and then PET-OMat-S v1.0.0, corrected to this case's 29 r²SCAN+rVV10 points, proposed the structures. From 8 unlike places it found 3 sites and traced 3 paths between sites. Exchange with the surface's atoms isn't covered. Every energy here is DFT's, but which sites a saddle joins, and the stability of each point in other directions, rest on that corrected potential.", "left_out": "The energies have no zero-point or thermal part, and no spin–orbit coupling. The cell is neutral, and the surface has no defects but those named."}, "known_errors": ["Against 87 measured barriers on flat faces, mostly of metals, r²SCAN+rVV10's median error is 26% (0.08 eV), more often too high than too low, which misses our mark of 20%. Between cases that share an adatom or a substrate and differ by over 0.1 eV, it has the right order in 169 of 186 pairs, with a mean error of 47% of the mean difference. The measurements have errors too, and those of different laboratories sometimes differ severalfold. Only 9 of them aren't on metals (Ge(001), Si(001), TiO2(110), graphene), and there the median error is 31% (0.09 eV), or 26% in PBEsol.", "Against 26 measured adsorption energies of metal atoms, nearly all on metals, r²SCAN+rVV10's median error is 26% (0.53 eV; always guessing the measured median gives 15%), and it binds too strongly in 21. That misses our mark of 10%.", "A harder search from other starts, begun on another potential, was made for 10 random cases of this sort. It changed 1 of 8 barriers by over 0.03 eV (+0.03 eV), and 1 more had a value in only one of the searches. Rearranged structures are only met by chance, and it met one over 0.1 eV below the usual search's lowest in none of those cases. In one its lowest site was 0.4 eV (15%) higher.", "In 5 random cases on sheets, a wider cell changed barriers by a mean of 0.01 eV (2% of their mean size) and at most 0.02 eV, and adsorption energies by a mean of 0.03 eV (1% of their mean size) and at most 0.08 eV. In 1 case the larger cell gave no barrier."], "meanings": "An adsorption energy is from the clean slab and the free atom, and is negative where the atom binds. A barrier for hopping is the highest saddle on the lowest route that was found from the adatom's lowest site to a copy of it, less that site's energy. A structure counts as rearranged, and not as a site, if an atom of the slab has left its place, or if the adatom lies over 2 Å below where it would touch the slab from above (by covalent radii).", "energies_eV": {"barrier for hopping, in the easiest direction": {"r²SCAN+rVV10": 0.901, "rev-vdW-DF2": 0.949, "PBEsol": 1.094, "HSE06": 0.907}, "adsorption energy": {"r²SCAN+rVV10": -4.526, "rev-vdW-DF2": -4.978, "PBEsol": -5.779, "HSE06+D3(BJ)": -4.239}}, "agreement_between_methods": ["The barrier for hopping spans 0.193 eV among these 4 methods, or 20% of their mean size.", "The adsorption energy spans 1.540 eV among these 4 methods, or 32% of their mean size.", "They agree on the sign of each energy that more than one of them gives."], "rates_per_second": {"about": "At 25, 100, 250 and 400 °C, for crossing one copy of that saddle from the site that its barrier counts from, by transition-state theory with no tunnelling or recrossing. Every method takes r²SCAN+rVV10's prefactors, which treat the adatom alone, on a held slab, as a quantum harmonic oscillator. The prefactors haven't been checked against measurements, and an error of 0.1 eV in a barrier changes a rate 49-fold at 25 °C and 5.6-fold at 400 °C.", "hopping, in the easiest direction": {"prefactor": "4.2e12, 4.2e12, 4.1e12, 4.1e12 (from vibrations of 4.3, 4.7 and 5.2 THz at the site, and 3.9 and 6.5 THz across the saddle)", "r²SCAN+rVV10": "2.5e-3, 2.8e0, 8.7e3, 7.4e5", "rev-vdW-DF2": "3.8e-4, 6.3e-1, 3.0e3, 3.2e5", "PBEsol": "1.3e-6, 7.0e-3, 1.2e2, 2.7e4", "HSE06": "1.9e-3, 2.3e0, 7.6e3, 6.7e5", "fastest_over_slowest": "1.8e3, 4.0e2, 72, 28"}}, "routes_in_r²SCAN+rVV10": {"barrier for hopping, in the easiest direction": "Routes of this height span the whole plane. On the corrected potential one of them has 2 moves, of 2.0 and 1.9 Å, and advances by (-1.8, 3.2) Å."}, "sites_and_saddles_in_r²SCAN+rVV10": {"lowest site": {"place": "the site above a chalcogen of the lower plane", "nearest_neighbours_A": "3 S at 2.31, 1 Zr at 2.87, 2 Zr at 2.90", "height_over_the_clean_slab's_outermost_atom_A": 0.6, "most_displaced_atom_of_the_slab": "S, by 0.17 Å", "adatom's_Bader_charge_e": 0.09, "adatom's_Hirshfeld_moment_muB": 0.69, "cell's_moment_muB": 1.0, "highest_filled_and_lowest_empty_level_at_the_sampled_k_points_from_the_vacuum_eV": {"r²SCAN+rVV10": [-5.86, -5.66], "HSE06+D3(BJ)": [-6.27, -5.1]}, "atoms_around_the_adatom_A": "Rh 0.00 0.00 0.00; S -1.97 -1.08 -0.51; S 1.97 -1.08 -0.51; S 0.00 2.25 -0.53; Zr 0.00 -2.05 -2.00; Zr 1.83 1.08 -1.98; Zr -1.83 1.08 -1.98; S 0.00 0.04 -3.49"}, "saddle of the hop": {"energy_over_the_lowest_site_eV": 0.901, "nearest_neighbours_A": "1 S at 2.27, 1 S at 2.32, 1 Zr at 2.49, 1 S at 2.93, 1 Zr at 2.95", "height_over_the_clean_slab's_outermost_atom_A": 0.27, "most_displaced_atom_of_the_slab": "S, by 0.84 Å", "adatom's_Bader_charge_e": 0.01, "adatom's_Hirshfeld_moment_muB": 0.69, "cell's_moment_muB": 1.0, "highest_filled_and_lowest_empty_level_at_the_sampled_k_points_from_the_vacuum_eV": {"r²SCAN+rVV10": [-6.39, -5.44], "HSE06+D3(BJ)": [-6.73, -5.02]}, "adatom's_rough_share_of_the_motion_along_the_path": 0.81, "atoms_around_the_adatom_A": "Rh 0.00 0.00 0.00; S -2.24 0.22 0.25; S 2.29 -0.02 -0.40; Zr 0.38 -1.03 -2.24; S 0.27 -2.89 -0.39; Zr -1.62 2.02 -1.43; S 0.32 3.11 -0.15; Zr 2.06 2.12 -1.76; S 0.18 1.25 -3.27; Zr -3.50 -1.00 -1.57; S -1.71 -2.03 -3.15"}, "other site 1": {"energy_over_the_lowest_site_eV": 0.705, "nearest_neighbours_A": "1 S at 2.27, 2 S at 2.37, 1 Zr at 2.42", "height_over_the_clean_slab's_outermost_atom_A": 0.34, "most_displaced_atom_of_the_slab": "S, by 0.71 Å", "adatom's_Bader_charge_e": 0.09, "adatom's_Hirshfeld_moment_muB": 0.62, "cell's_moment_muB": 1.0, "highest_filled_and_lowest_empty_level_at_the_sampled_k_points_from_the_vacuum_eV": {"r²SCAN+rVV10": [-5.9, -5.33]}, "atoms_around_the_adatom_A": "Rh 0.00 0.00 0.00; S 1.96 1.13 0.13; S -2.18 0.78 -0.47; S -0.41 -2.28 -0.47; Zr -0.43 -0.25 -2.36; Zr 1.51 2.96 -1.56; Zr 3.32 -0.17 -1.56; S -0.25 2.06 -3.27; S 1.65 -1.25 -3.27; S -0.41 4.02 -0.27; S 3.28 -2.37 -0.27; Zr -2.19 2.98 -1.81; Zr 1.49 -3.39 -1.81"}}, "in_the_other_searches": {"rev-vdW-DF2": {"lowest site": {"place": "the site above a chalcogen of the lower plane", "nearest_neighbours_A": "3 S at 2.30, 3 Zr at 2.88", "size_of_the_adatom's_moment_muB": 0.54}, "saddle of the easiest hop": {"nearest_neighbours_A": "1 S at 2.28, 1 S at 2.32, 1 Zr at 2.50, 1 S at 2.89, 1 Zr at 2.91", "size_of_the_adatom's_moment_muB": 0.54}}}, "clean_surface": {"band_edges_on_a_Γ_centred_3x3_mesh_from_the_vacuum_eV": {"r²SCAN+rVV10": [-6.8, -5.26], "HSE06+D3(BJ)": [-7.11, -5.08]}, "the_same_at_the_k_points_of_the_adatom's_runs,_which_can_miss_the_edges": {"r²SCAN+rVV10": [-6.8, -5.27], "HSE06+D3(BJ)": [-7.11, -5.08]}}, "free_atom": {"moment_muB": {"r²SCAN+rVV10": 3.0, "rev-vdW-DF2": 3.0, "PBEsol": 3.0, "HSE06+D3(BJ)": 3.0}}, "run_times": ["r²SCAN+rVV10 scan of a sheet's lattice constant in the DFT code (3 atoms): 15 s on 8 vCPUs (AMD EPYC).", "r²SCAN+rVV10 relaxation of a clean slab (48 atoms): 91 s on 16 vCPUs (AMD EPYC).", "search for sites and paths on the learned potential PET-MAD-S v1.6.0 (49 atoms): 147 s on 8 vCPUs (Intel Xeon).", "r²SCAN+rVV10 single points that steer the search in the DFT code, 7 runs (49 atoms): 11 to 19 s each on one H100.", "search for sites and paths on the learned potential PET-OMat-S v1.0.0, corrected to the DFT points so far, 7 runs (49 atoms): 68 to 273 s each on 8 vCPUs (AMD EPYC, Intel Xeon).", "r²SCAN+rVV10 points that settle a minimum, and its search for lower states, in the DFT code, 2 runs (49 atoms): 42 to 59 s each on one H100.", "r²SCAN+rVV10 points that settle a saddle, and its search for lower states, in the DFT code (49 atoms): 66 s on one H100.", "r²SCAN+rVV10 single point of a clean slab, with the search for lower states, in the DFT code (48 atoms): 91 s on 16 vCPUs (AMD EPYC).", "r²SCAN+rVV10 states of a free atom in the DFT code (1 atoms): 35 s on 8 vCPUs (AMD EPYC).", "r²SCAN+rVV10 single point of a clean slab, for its band edges, in the DFT code (48 atoms): 8 s on one H200.", "r²SCAN+rVV10 single points for the adatom's vibrations in the DFT code, 2 runs (49 atoms): 22 to 30 s each on one H100.", "rev-vdW-DF2 scan of a sheet's lattice constant in the DFT code (3 atoms): 20 s on 8 vCPUs (AMD EPYC).", "rev-vdW-DF2 relaxation of a clean slab, 2 runs (48 atoms): 13 to 60 s each on 16 vCPUs (AMD EPYC).", "rev-vdW-DF2 single point of a clean slab, with the search for lower states, in the DFT code (48 atoms): 45 s on 16 vCPUs (AMD EPYC).", "rev-vdW-DF2 states of a free atom in the DFT code (1 atoms): 26 s on 8 vCPUs (AMD EPYC).", "rev-vdW-DF2 points that settle a minimum, and its search for lower states, in the DFT code (49 atoms): 34 s on one H100.", "rev-vdW-DF2 points that settle a saddle, and its search for lower states, in the DFT code, 2 runs (49 atoms): 31 to 66 s each on one H100.", "rev-vdW-DF2 single points that steer the search in the DFT code, 3 runs (49 atoms): 13 to 20 s each on one H100.", "PBEsol scan of a sheet's lattice constant in the DFT code (3 atoms): 11 s on 8 vCPUs (AMD EPYC).", "PBEsol relaxation of a clean slab, 2 runs (48 atoms): 12 to 39 s each on 16 vCPUs (AMD EPYC).", "PBEsol single point of a clean slab, with the search for lower states, in the DFT code (48 atoms): 30 s on 16 vCPUs (AMD EPYC).", "PBEsol states of a free atom in the DFT code (1 atoms): 15 s on 8 vCPUs (AMD EPYC).", "PBEsol points that settle a minimum, and its search for lower states, in the DFT code (49 atoms): 21 s on one H100.", "PBEsol points that settle a saddle, and its search for lower states, in the DFT code (49 atoms): 30 s on one H100.", "HSE06+D3(BJ) single point of a clean slab, with the search for lower states, in the DFT code (48 atoms): 27 s on one H200.", "HSE06+D3(BJ) states of a free atom in the DFT code (1 atoms): 34 s on 8 vCPUs (AMD EPYC).", "HSE06+D3(BJ) single point of a clean slab, for its band edges, in the DFT code (48 atoms): 14 s on one H200.", "HSE06+D3(BJ) single points, with the search for lower states, in the DFT code (49 atoms): 53 s on one H100."]}